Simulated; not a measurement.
{"formula": "CeYO2Se", "space_group": "Cm", "property": "relaxed structure and formation energy", "method": {"name": "r²SCAN", "program": "dft", "known_error": "On oxides and halides in our tests, it missed measured formation enthalpies by 0.07 eV per atom and volumes by 1% on average. Its competing phases and elements may have used any of our builds. Put on one zero, their energies agreed within 0.13 meV per atom in nine of ten, but about one magnetic run in fifty ended in another state."}, "notes": ["A learned potential took the relaxation's first steps, and DFT finished it. No distortion of lower symmetry was looked for, except any that an order of spins or orbitals brings, so the crystal may be unstable against one.", "The hull is built from a list of measured and predicted phases of these elements, in the same method. Most of those were relaxed by a learned potential and then loosely by DFT, which in a few left the potential's cell as it was.", "In our tests the cohesive energies of 22 transition metals missed by 0.4 eV per atom on average, and a compound carries its elements' errors in proportion.", "A label such as O1 counts that element's sites, in the structure's order.", "The crystal's structure is within 0.1 Å of space group Amm2.", "Our list of phases has no other structure of this formula, so none was compared.", "r²SCAN leaves the 4f electron of trivalent Ce at the Fermi level, which can make an insulator a metal. A partly filled 4f shell has several states in r²SCAN, and a calculation can end in one that is up to 0.1 eV per atom above the lowest.", "Beside the open 4f shell of trivalent Ce, Eu or Yb, the gap in r²SCAN usually opens at the 4f levels, and was 4 to 8 times too narrow in our tests on five oxides.", "r²SCAN can choose the wrong magnetic order, or give one to a crystal that really has none.", "The moment on Ce is the spin alone, without the orbital moment, which opposes the spin and is usually larger."], "caution": "Some of these results are doubtful; see the notes after them.", "structure": {"cell": {"a": 12.366, "b": 3.908, "c": 4.092, "beta": 90.12}, "sites": [["Ce", "2a", 0, 0, 0], ["Y", "2a", 0.3174, 0, 0.5025], ["O", "2a", 0.387, 0, 0.0033], ["O", "2a", 0.9059, 0, 0.5037], ["Se", "2a", 0.6344, 0, 0.5069]], "relaxed_in": "r²SCAN", "before_relaxation": {"source": "a calculated one from the Alexandria database", "space_group": "I4mm", "cell": {"a": 3.895, "c": 12.319}, "sites": [["Ce", "2a", 0, 0, 0], ["Y", "2a", 0, 0, 0.3062], ["O", "4b", 0, 0.5, 0.398], ["Se", "2a", 0, 0, 0.6534]]}}, "values": {"formation_energy_eV_per_atom": -3.37, "energy_above_hull_meV_per_atom": 0, "cohesive_energy_eV_per_atom": 6.63, "band_gap_eV": 0.59, "gap_is_direct": true, "least_direct_gap_eV": 0.59, "density_g_per_cm3": 5.71, "volume_Å3_per_atom": 19.77, "magnetic_order": "ferromagnetic", "kind_of_order_is_decided_in_this_method": false, "net_moment_μB_per_formula_unit": 1.0, "dimensions_of_bonding": 3, "is_polar": true, "nearest_neighbours_Å": {"Y–O": 2.22, "Ce–O": 2.34, "Y–Se": 2.99}, "neighbours": {"Ce": "4 O (1 at 2.34, 1 at 2.37 and 2 at 2.40 Å) and 4 Se (2 at 3.27 and 2 at 3.30 Å)", "Y": "4 O (2 at 2.22 and 2 at 2.24 Å) and 2 Se at 2.99 Å [1 more Se at 3.92 Å]", "O1": "2 Y at 2.22 Å and 2 Ce at 2.40 Å", "O2": "2 Y at 2.24 Å and 2 Ce at 2.34 and 2.37 Å", "Se": "2 Y at 2.99 Å and 4 Ce (2 at 3.27 and 2 at 3.30 Å)"}, "shortest_distances_of_other_pairs_Å": {"Ce–Y": 3.61, "Ce–Ce": 3.91, "Y–Y": 3.91}, "lowest_mixture_of_other_formulas": [{"formula": "Ce2O2Se", "space_group": "P-3m1", "share_of_atoms": 0.5, "formation_energy_eV_per_atom": -3.317, "structure_is_from": "the Materials Project"}, {"formula": "Y2O2Se", "space_group": "P-3m1", "share_of_atoms": 0.5, "formation_energy_eV_per_atom": -3.421, "structure_is_from": "the Materials Project"}], "energy_above_that_mixture_meV_per_atom": -1}, "notes_on_the_results": {"notes": ["The crystal's relaxation began in space group I4mm with 5 atoms in the primitive cell, and didn't keep that symmetry.", "Through its 4 O and 4 Se, Ce shares faces with 4 Ce, edges with 6 Y, and corners with 4 Ce and 4 Y. Through its 4 O and 2 Se, Y shares edges with 6 Ce and 2 Y, and corners with 4 Ce and 2 Y (Y–O–Y 134°).", "The formation energy is relative to fcc Ce, hcp Y (ferromagnetic in r²SCAN, unlike the real metal; the moments lower that metal by about 40 meV per Y atom), O₂ molecules and trigonal Se.", "The magnetic order is undecided, since the lowest states are too close to rank with confidence.", "The gap depends on the order: in r²SCAN and on the same k-points, another state, with opposed spins and no net moment, has a gap that is 0.06 eV wider.", "The band gap is direct, at the zone-boundary point k = (1, 0, 0). Both edges of the gap belong to the majority spin. The valence bands are as high at Γ, to within 0.01 eV. Here k is in the reciprocal axes of the conventional cell."]}, "run_times": {"relaxation_and_ground_state": ["The learned potential PET-MAD, first guess at the structure, which DFT may not use (5 atoms): 11 s on 4 vCPUs (AMD EPYC).", "r²SCAN single point, 17 runs (spin-polarised): from 27 s (5 atoms, 100 k-points) to 9.2 min (5 atoms, 405 k-points) on 4 vCPUs (Intel Xeon), summing to 28 min.", "r²SCAN single point (10 atoms, 288 k-points, spin-polarised, light settings): 51 s on 16 vCPUs (Intel Xeon).", "r²SCAN relaxation (5 atoms, 243 k-points, spin-polarised, 7 steps): 2.2 min on 4 vCPUs (Intel Xeon).", "r²SCAN relaxation, 7 runs (10 atoms, spin-polarised): from 46 s (100 k-points, 10 steps) to 8.4 min (120 k-points, 26 steps) on 16 vCPUs (Intel Xeon), summing to 39 min.", "r²SCAN single point (5 atoms, 243 k-points, light settings): 8 s on 4 vCPUs (Intel Xeon).", "r²SCAN relaxation, with its SCF unconverged, 3 runs (10 atoms, spin-polarised): from 94 s (96 k-points) to 4.0 min (225 k-points) on 16 vCPUs (Intel Xeon), summing to 8.7 min.", "r²SCAN single point with band energies (5 atoms, 405 k-points, bands at 358 k-points, spin-polarised): 2.6 min on 16 vCPUs (Intel Xeon).", "r²SCAN single point with band energies, 2 runs (5 atoms, 405 k-points, spin-polarised): 9.4 min (bands at 34 k-points) and 13 min (bands at 11 k-points) on 4 vCPUs (Intel Xeon).", "Together these used 17 vCPU-hours."]}}